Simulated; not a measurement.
{"formula": "SnS", "space_group": "Cmcm", "property": "orbital make-up of the electronic states", "method": {"name": "r²SCAN+rVV10, with Löwdin's projections of the states", "program": "our DFT code", "known_error": "In our tests on 61 crystals, our DFT code and VASP agreed within 0.05 eV on a centre and 1 point on a share nine times in ten, but another choice of orbitals often changes a share by 10 to 60% of itself, and typically moves a centre by 0.1 eV, or by 0.3 for an early metal's d and 0.7 for a metal's p."}, "notes": ["Our DFT code projects the states on free atoms' orbitals, made orthogonal by Löwdin's method, and our own script averages over energy, so counts and shares are approximate.", "A shell's centre is the mean energy of the middle 80% of its filled states, over all its element's atoms, and its marks are the means around their 10% and 90% points. Its count includes its share of the bonds, so a formally empty shell has one too.", "Energies are from the valence-band top, and states are counted down to −17 eV. A shell may have gaps between its marks, so its centre is a mean and needn't be a level. Weight in a distant band can pull a mark far out, and the centre too.", "The shares of the highest filled and the lowest empty state are means over any states that are degenerate with them. Those within 0.3 eV can differ, since a flatter band nearby can outweigh that state.", "The rest of the states lies in shells that aren't named, such as most elements' outer s, or in no orbital, as between the atoms.", "These states are calculated without spin–orbit coupling, which would split Sn 5p."], "caution": "The crystal's structure or ground state is in some doubt; see the notes after the results.", "values": {"filled_shells": {"Sn 5s": {"electrons_per_atom": 1.8, "centre_eV": -5.54, "lower_mark_eV": -9.4, "upper_mark_eV": -1.0}, "Sn 5p": {"electrons_per_atom": 1.8, "centre_eV": null, "lower_mark_eV": null, "upper_mark_eV": -1.0}, "S 3p": {"electrons_per_atom": 4.6, "centre_eV": -2.99, "lower_mark_eV": -6.4, "upper_mark_eV": -1.0}}, "shares_within_0.3_eV_of_the_valence_band_top_percent": {"S 3p": 58, "Sn 5p": 22, "Sn 5s": 18, "the rest": 3}, "shares_within_0.3_eV_of_the_conduction_band_bottom_percent": {"Sn 5p": 63, "S 3p": 22, "Sn 5s": 8, "the rest": 7}, "shares_of_the_highest_filled_state_percent": {"S 3p": 59, "Sn 5p": 24, "Sn 5s": 15, "the rest": 3}, "shares_of_the_lowest_empty_state_percent": {"Sn 5p": 63, "S 3p": 22, "Sn 5s": 9, "the rest": 6}}, "structure": {"cell": {"a": 3.718, "b": 11.406, "c": 5.657}, "sites": [["Sn", "4c", 0, 0.1469, 0.25], ["S", "4c", 0, 0.8035, 0.25]], "relaxed_in": "r²SCAN+rVV10", "starting_structure": "a calculated one from the Materials Project"}, "ground_state": {"method": "r²SCAN+rVV10", "program": "our DFT code", "energy_above_hull_meV_per_atom": 111, "magnetic_order": "none"}, "notes_on_the_results": {"notes": ["Part of Sn 5p lies far down, among the s bands, which pull its lower mark down to −12.5 eV, and can pull its centre too, which comes out at −3.86 eV, so neither is given as a value.", "The remaining notes are on the crystal's structure and ground state.", "The crystal lies 111 meV per atom above another structure of this formula, a measured one (COD 8104281) in space group Pnma.", "At its size, the gap in r²SCAN+rVV10 is typically 20 to 40% too narrow, by our tests, and can be under half the real one."]}, "run_times": {"this_property": ["Our DFT code, r²SCAN+rVV10 single point with density of states (4 atoms, 320 k-points, 2,560-point k-mesh for the density of states): 8 s on 16 vCPUs (AMD EPYC)."]}}